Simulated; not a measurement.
{"formula": "Sr2SnO4", "space_group": "Cmce", "property": "point defect", "of": {"defect": "La on Sr's site"}, "method": {"name": "HSE06 supercell at one k-point, with the atoms held where r²SCAN left them after a search in PBEsol, and corrected for its size", "program": "VASP 6.6.1, with our DFT code for the band gap and the permittivities, and pydefect 0.10.1 for the correction", "known_error": "Twenty donors' levels were 0.13 eV from measured ones on average, but the eight deeper than 0.1 eV were 0.3 off and the worst 1.2."}, "notes": ["Charges from +1 to −1 were calculated, in a supercell of 84 atoms whose images lie 11.6 Å apart. There, at one mean-value k-point, away from Γ, VASP relaxed nine defect structures with PBEsol, and then, with r²SCAN, the best at each charge that the defect held. A relaxation stops, often at its first step in the second functional, once it is predicted to gain under 4 meV more in the first or 8 meV in the second, and that gain is counted. One that runs out of steps may have up to 50 meV left. The size correction (after Kumagai and Oba) uses a static permittivity of 11 to 28 by axis.", "VASP then ran HSE06 on three of the defect's structures and on the perfect cell, with the atoms held. Those are the states that were stable in r²SCAN or might become so, and the hybrid hasn't tested any other charge. The valence-band top is the perfect cell's highest level, moved by r²SCAN's step from its k-point to the true top, and the gap of 4.6 eV is HSE06's by our DFT code. These values leave out spin–orbit coupling, which hardly changes the ground state's gap.", "Only the nearest neighbours are listed, so longer bonds may be left out.", "The remaining notes are on the crystal's structure and ground state.", "The gap in r²SCAN is typically 20 to 30% too narrow, by our tests."], "caution": "Some of these results are doubtful; see the notes after them.", "structure": {"cell": {"a": 5.719, "b": 12.534, "c": 5.806}, "sites": [["Sr", "8f", 0, 0.1469, 0.4873], ["Sn", "4a", 0, 0, 0], ["O", "8e", 0.25, 0.4834, 0.25], ["O", "8f", 0, 0.1628, 0.0466]], "relaxed_in": "r²SCAN", "starting_structure": "a calculated one from the Materials Project"}, "values": {"host_band_gap_eV": 4.61, "stable_charges": [1, 0], "transition_levels": [{"charges": "+1/0", "above_valence_band_eV": 4.59, "below_conduction_band_eV": 0.02, "kind": "shallow donor"}]}, "ground_state": {"method": "r²SCAN", "program": "our DFT code", "energy_above_hull_meV_per_atom": 0, "magnetic_order": "none"}, "notes_on_the_results": {"notes": ["As the Fermi level rises through the gap, the defect's charge goes from +1 to 0. (+1/0) is shallow: no deeper state of its electron was found, and a hydrogen-like model with a calculated band mass of 0.4 free-electron masses binds it by roughly 0.02 eV. No negative state was found to be stable in the gap (though the crossing (+1/−1) lies only 0.14 eV inside the conduction band).", "Counting from the valence-band top, the study from r²SCAN's energies, in the same gap, has (+1/0) shallow, about 0.02 eV from the conduction-band bottom by a hydrogen-like model.", "At a charge of +1, it has 8 O at 2.31 to 2.84 Å, where Sr had 8 O at 2.41 to 2.87 Å.", "In HSE06 some of the charge is in a band at a charge of 0, so that state is left out.", "Where La has a partly filled d or f shell, its levels are less sure, since its structures and spins are r²SCAN's, and a hybrid too can misplace such a shell. At a charge of −1 the extra electrons spread widely from each of the search's usual starting structures that settled in PBEsol, whose conduction band lies too low. So four distorted starting structures were relaxed again at a k-point where that band lies 0.44 eV higher. The lowest structure that kept those electrons localised was relaxed in r²SCAN at the usual k-point, and kept them there too.", "These further numbers aren't settled. A state at a charge of 0 isn't counted, since some of the charge is in a band. If it is counted, then by HSE06's own states, at +1, 0 and −1, (+1/0) lies 0.28 eV inside the conduction band. The energy of so spread an electron depends on the cell. At its one k-point, the perfect crystal's lowest empty level lies 0.53 eV above the conduction-band bottom, and the electron gains up to 0.10 eV by exchange with itself.", "A shallow level's depth isn't the hybrid's own, since the model takes its mass and permittivity from the study in r²SCAN. HSE06 often makes so wide a gap too narrow, by a few tenths of an eV or, in the widest, by over 2 eV, so levels may lie further from one edge or both than is given, and one just inside the true gap may be missed.", "Another form of this crystal is 1 meV per atom lower, so this one may be unstable to a distortion that this supercell can't hold."]}, "run_times": {"this_property": ["Our DFT code, r²SCAN single point (14 atoms, 48 k-points): 7 s on 4 vCPUs (AMD EPYC).", "Our DFT code, HSE06 single point with band energies (14 atoms, 36 k-points, bands at 1 k-point): 25 s on 16 vCPUs (AMD EPYC).", "Our DFT code, r²SCAN single point with band energies (14 atoms, 90 k-points, bands at 4 k-points): 12 s on 4 vCPUs (AMD EPYC).", "Our DFT code, r²SCAN DFPT Γ-point phonons, permittivity and Born charges with their ground state (14 atoms, 48 k-points, further k-points of its own for the field's response): 28 s on 16 vCPUs (AMD EPYC).", "pydefect, finite-size charge corrections, 18 runs: 2 to 4 s each on 4 vCPUs, summing to 50 s.", "Its runs, timed or not, include those on the perfect crystal, and the semilocal search for the defect's structures."]}}